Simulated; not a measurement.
{"formula": "Rb2Mg3F8", "space_group": "C2/m", "property": "spin–orbit splittings at the band edges", "method": {"name": "r²SCAN with spin–orbit coupling", "program": "dft", "known_error": "In our tests on 11 semiconductors with no atom heavier than tellurium, r²SCAN's split-off energies were typically 5% under the measured ones (in Carrier and Wei, arXiv:cond-mat/0403409), while its gaps are usually too narrow, and its spin splittings have had only one test against measurement (Sakano et al., arXiv:1205.3005)."}, "notes": ["The bands, and so the gap, were made self-consistent with spin–orbit coupling, with no atom moved.", "The crystal has an inversion, which with time reversal keeps every level twofold, so no band's spins are split.", "Coordinates of k are in the reciprocal axes of the conventional cell.", "The remaining notes are on the crystal's structure and ground state.", "The gap of a halide in r²SCAN is typically 25 to 35% too narrow, by our tests."], "values": {"r²SCAN_gap_without_the_coupling_eV": 7.02, "r²SCAN_gap_with_the_coupling_eV": 7.02, "valence_top_at": "near k = (0.04, 0.5, 0)", "conduction_bottom_at": "Γ", "valence_spin_splitting_meV": 0, "valence_spin_splitting_coefficient_α_eV_Å": 0, "conduction_spin_splitting_meV": 0, "conduction_spin_splitting_coefficient_α_eV_Å": 0}, "structure": {"cell": {"a": 13.038, "b": 6.233, "c": 5.293, "beta": 108.43}, "sites": [["Rb", "4i", 0.2738, 0, 0.8274], ["Mg", "2a", 0, 0, 0], ["Mg", "4h", 0, 0.259, 0.5], ["F", "4i", 0.0831, 0, 0.3972], ["F", "4i", 0.4053, 0, 0.5266], ["F", "8j", 0.0834, 0.2167, 0.8777]], "relaxed_in": "r²SCAN", "starting_structure": "a calculated one from the Alexandria database"}, "ground_state": {"method": "r²SCAN", "program": "dft", "energy_above_hull_meV_per_atom": 64, "magnetic_order": "none"}, "notes_on_the_results": {"notes": ["Without the coupling, neither edge is a threefold level that lies clear of the other bands, so no split-off energy is given."]}, "run_times": {"this_property": ["r²SCAN+SOC single point with band energies (13 atoms, 48 k-points, with a search for the band edges over many further k-points): 8 s on 16 vCPUs (AMD EPYC)."]}}